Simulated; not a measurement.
{"title": "Ca in place of Ga, by its depth in H-covered GaN(0001)-2×2 with N adatoms", "sort": "surface segregation", "process": "epitaxy on GaN from the vapour, or its doping, pretreatment or contamination", "equation": "Ca (deep) + Ga (shallow) → Ca (shallow) + Ga (deep)", "surface": "H-covered GaN(0001)-2×2 with N adatoms: the face that ends in Ga, with one adatom over a hollow and one rest atom in each 2×2 unit. Each dangling bond bears H.", "series": [{"series": "surface segregation, as the dopant changes (its sublattice: cation sites; crystal: GaN; face: (0001)-2×2 with N adatoms; cover: H)", "what_changes": "the dopant", "here": "Ca"}, {"series": "surface segregation, as the face changes (dopant: Ca; its sublattice: cation sites; crystal: GaN; cover: H)", "what_changes": "the face", "here": "(0001)-2×2 with N adatoms"}], "method": {"slab": "The slab has 10 atomic layers, and was built at the bulk's r²SCAN+rVV10 lattice constants. Its lowest two layers are held, as is the underside's ending of H on three dangling bonds in four and BF₃ on the fourth. The top's reconstruction and cover were chosen, and weren't tested against others. The dopant was relaxed from the lattice's sites. No other form, such as an interstitial, was searched for. For this record DFT relaxed all but the 45 held atoms of the slab's 150 (CaGa₅₉B₃N₆₃H₁₅F₉), in a periodic cell of 11.01 by 11.01 Å at 120° (1.05 nm²) that is 27.5 Å high.", "dft": "Plane-wave PAW DFT in our DFT code, with a cutoff of 570 eV (around which the plane waves fade out), a 2×2 mesh of k-points shifted from Γ by 0.5 and 0.5 of a step, Gaussian smearing of 0.02 eV and a dipole correction. Structures were converged on r²SCAN+rVV10's own forces, to 0.03 eV/Å unless a doubt says otherwise, by our optimiser, in which a learned potential only chooses the next point. Each energy is then a single point with a search for lower electronic states, magnetic ones included. The values in HSE06-D3(BJ), rev-vdW-DF2, RPBE and ωB97M-V are such single points on r²SCAN+rVV10's structures, and not those methods' own minima or saddles. RPBE has no dispersion term, so can put a state that dispersion binds, as it does a large adsorbed molecule, far too high.", "search": "Each slab was relaxed by DFT from the built lattice, with no search for rebuilt forms, so a lower form may exist.", "warnings": "The optimiser's points go through the program's interface for dynamics, which can warn of a trajectory's energy whenever the search jumps to an unrelated structure. A real change of electronic state at a given structure shows against its single point, and is then listed as a doubt."}, "known_errors": ["This sort of step missed our check against measurements. Against 6 measured segregation enthalpies on Si(001) and Ge(001), r²SCAN+rVV10 was off by 0.29 eV on average (53% of their mean size), and too low in 4. On the same structures the error was 0.30 eV (53%) in HSE06-D3(BJ), 0.26 eV (47%) in rev-vdW-DF2, 0.28 eV (51%) in RPBE. Of 9 differences over 0.3 eV between those cases, r²SCAN+rVV10 had the right sign in 8, and was off by 0.39 eV (72%) on average. The references are all one laboratory's, from growth that may not have reached equilibrium, and no compound was checked.", "On our structures, mostly of non-metals, VASP's single points repeated 133 of r²SCAN+rVV10's barriers to 0.008 eV on average (1% of their mean size), and 159 reaction energies to 0.012 eV (1%). A finer k-mesh moved such values by under 0.01 eV on average (under 1%), and by 0.17 eV at most.", "Segregation energies can depend more on the k-mesh than that average, where the dopant gives a carrier. A dopant can also give its carrier to the surface's own states, and its energy then needn't have levelled off by the deep reference's layer.", "Energies are electronic ones, extrapolated to no smearing, with no zero-point, thermal or entropy terms and no spin–orbit coupling. They hold for this slab and coverage, and the slab's size wasn't varied for this case."], "doubts": ["This thin slab has an unscreened field from the crystal's polarisation, which a thick film lacks. It shifts a charged dopant's energy with depth, so these values aren't a thick film's.", "Some of these results are doubtful; see the notes after them."], "values": [{"quantity": "segregation energy to the top atomic layer (a covered site), with further reactions", "definition": "The neutral slab's energy with the Ca atom there, less that with it in the fifth atomic layer, so it's negative where the shallower site is favoured. There is one Ca atom to 105 Å² of the face, so neither state is the dilute bulk's. Where a layer has several such sites, the lowest counts. In a covered site the Ca atom starts bonded to that site's H. It isn't that of the equation as written, since other bonds have changed too (in the state “Ca in the top atomic layer (a covered site)”, Ga6–H150 formed, and Ca3–H150 and Ga6–N143 parted).", "eV": {"r²SCAN+rVV10": -1.43, "HSE06-D3(BJ)": -1.83, "rev-vdW-DF2": -1.0, "RPBE": -0.99}, "agreement": "The slab's 3 methods with dispersion agree on the sign, and span 0.83 eV, or 58% of r²SCAN+rVV10's value. RPBE, without dispersion, has the same sign as r²SCAN+rVV10."}, {"quantity": "segregation energy to the top atomic layer (a site that bears an adatom)", "definition": "The neutral slab's energy with the Ca atom there, less that with it in the fifth atomic layer, so it's negative where the shallower site is favoured. There is one Ca atom to 105 Å² of the face, so neither state is the dilute bulk's. Where a layer has several such sites, the lowest counts. In a covered site the Ca atom starts bonded to that site's H.", "eV": {"r²SCAN+rVV10": -2.42, "HSE06-D3(BJ)": -2.84, "rev-vdW-DF2": -1.92, "RPBE": -1.88}, "agreement": "The slab's 3 methods with dispersion agree on the sign, and span 0.92 eV, or 38% of r²SCAN+rVV10's value. RPBE, without dispersion, has the same sign as r²SCAN+rVV10."}, {"quantity": "segregation energy to the third atomic layer", "definition": "As for the value before, at this site.", "eV": {"r²SCAN+rVV10": -1.6, "HSE06-D3(BJ)": -1.55, "rev-vdW-DF2": -1.55, "RPBE": -1.69}, "agreement": "The slab's 3 methods with dispersion agree on the sign, and span 0.05 eV, or 3% of r²SCAN+rVV10's value. RPBE, without dispersion, has the same sign as r²SCAN+rVV10."}], "notes": ["HSE06-D3(BJ)'s values are less sure, since the program warned of the state “Ca in the third atomic layer” and the state “Ca in the fifth atomic layer” (gap may close, excitonic instability).", "In HSE06-D3(BJ) the total moment of the state “Ca in the fifth atomic layer” doesn't fit the number of electrons, since levels are partly filled over the k-points. A state with a gap may lie lower in that method.", "In HSE06-D3(BJ) the atoms' moments differ much from r²SCAN+rVV10's in the state “Ca in the third atomic layer”."], "states": {"about": "All of these are r²SCAN+rVV10's, unless a key names another method. An atom's number is its place in the cell, and a bonded neighbour is any atom within about 1.3 times the sum of the covalent radii, which at a saddle can be a mere contact. Atoms' moments are Hirshfeld's. A slab's gap and edges are those of the whole thin slab at its k-points, surface states and underside included, so they aren't the material's own. Those points omit Γ, so they can overstate even the slab's gap, and serve only to compare states. The dipole is the whole cell's, and is positive where its positive end is on top.", "each": [{"state": "Ca in the top atomic layer (a covered site)", "formula": "CaGa₅₉B₃N₆₃H₁₅F₉", "forms_relaxed_by_dft": 1, "bonded_neighbours_Å": {"Ca3": "N17 2.23, N13 2.23, N15 2.25"}, "bader_charges_e": {"Ca3": 1.49}, "moments_muB": {"cell": 1.0, "N143": 0.71, "N22": 0.15}, "gap_eV": {"r²SCAN+rVV10": 1.52, "HSE06-D3(BJ)": 2.4}, "band_edges_from_the_vacuum_eV": {"r²SCAN+rVV10": {"highest_filled": -5.02, "lowest_empty": -3.51}, "HSE06-D3(BJ)": {"highest_filled": -5.47, "lowest_empty": -3.07}}, "dipole_e_Å": 1.8, "positions_Å": "Ca3 0.96 1.63 19.49; N13 1.86 -0.01 18.27; N15 -0.94 1.61 18.29; N17 1.90 3.30 18.36"}, {"state": "Ca in the top atomic layer (a site that bears an adatom)", "formula": "CaGa₅₉B₃N₆₃H₁₅F₉", "forms_relaxed_by_dft": 1, "bonded_neighbours_Å": {"Ca6": "N17 2.28, N20 2.29, N16 2.36, N143 2.52"}, "bader_charges_e": {"Ca6": 1.53}, "moments_muB": {"cell": 1.0, "N143": 0.6, "N22": 0.24}, "gap_eV": {"r²SCAN+rVV10": 1.02, "HSE06-D3(BJ)": 1.88}, "band_edges_from_the_vacuum_eV": {"r²SCAN+rVV10": {"highest_filled": -5.03, "lowest_empty": -4.01}, "HSE06-D3(BJ)": {"highest_filled": -5.48, "lowest_empty": -3.6}}, "dipole_e_Å": 1.77, "positions_Å": "Ca6 3.61 3.27 19.63; N16 4.68 1.42 18.64; N17 1.74 3.20 18.33; N20 4.61 4.86 18.33; N143 2.41 5.36 20.35"}, {"state": "Ca in the third atomic layer", "formula": "CaGa₅₉B₃N₆₃H₁₅F₉", "forms_relaxed_by_dft": 2, "bonded_neighbours_Å": {"Ca28": "N42 2.28, N40 2.28, N37 2.29, N16 2.48"}, "bader_charges_e": {"Ca28": 1.49}, "gap_eV": {"r²SCAN+rVV10": 0.0, "HSE06-D3(BJ)": 0.17}, "band_edges_from_the_vacuum_eV": {"HSE06-D3(BJ)": {"highest_filled": -6.04, "lowest_empty": -5.87}}, "dipole_e_Å": 1.54, "positions_Å": "N16 4.59 1.59 19.34; Ca28 4.59 1.59 16.86; N37 3.60 -0.12 15.70; N40 6.56 1.59 15.70; N42 3.60 3.30 15.71"}, {"state": "Ca in the fifth atomic layer", "formula": "CaGa₅₉B₃N₆₃H₁₅F₉", "forms_relaxed_by_dft": 2, "bonded_neighbours_Å": {"Ca54": "N64 2.22, N65 2.22, N68 2.23, N42 2.24"}, "bader_charges_e": {"Ca54": 1.45}, "gap_eV": {"r²SCAN+rVV10": 0.0, "HSE06-D3(BJ)": 0.0}, "dipole_e_Å": 1.57, "positions_Å": "N42 3.69 3.15 16.12; Ca54 3.68 3.16 13.87; N64 4.71 1.37 13.09; N65 1.59 3.18 13.10; N68 4.70 4.99 13.10"}]}, "notes_on_the_results": {"doubts": ["As DFT relaxed the state “Ca in the top atomic layer (a covered site)”, Ga6–H150 formed, and Ca3–H150 and Ga6–N143 parted.", "The slab is bonded otherwise in the state “Ca in the top atomic layer (a covered site)” than in “Ca in the fifth atomic layer” (Ga6–H150 formed, and Ca3–H150 and Ga6–N143 parted), so the energy between them includes that rebuilding."]}, "run_times": ["r²SCAN+rVV10 relaxation in our DFT code, with the learned potential PET-MAD choosing the steps, 6 runs (150 atoms): 547 to 3,236 s each on 16 vCPUs (AMD EPYC, Intel Xeon).", "r²SCAN+rVV10 single point in our DFT code, with a search for lower electronic states, 6 runs (150 atoms): 320 to 612 s each on 16 vCPUs (AMD EPYC, Intel Xeon, Intel Xeon 6975P-C).", "rev-vdW-DF2 single point in our DFT code, with a search for lower electronic states, 4 runs (150 atoms): 289 to 443 s each on 16 vCPUs (AMD EPYC, Intel Xeon).", "RPBE single point in our DFT code, with a search for lower electronic states, 4 runs (150 atoms): 310 to 381 s each on 16 vCPUs (AMD EPYC, Intel Xeon).", "HSE06-D3(BJ) single point in our DFT code, with a search for lower electronic states, 4 runs (150 atoms): 33 to 91 s each on one H100.", "ωB97M-V single point in our DFT code, with a search for lower electronic states (150 atoms): 95 s on one H100."]}